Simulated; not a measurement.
{"formula": "CaRhPd2Ga4", "space_group": "R-3m", "property": "Bader charges", "method": {"name": "r²SCAN, with Bader's analysis of the density", "program": "our DFT code", "known_error": "In our tests on over 100 crystals, our DFT code's and VASP's mean charges of an element differed by 0.01 e in the median, and by about 0.3 e at most, in perchlorates, where our DFT code's match a calculation with all the electrons."}, "notes": ["Sites are numbered by element in the order of the structure's list, and are given only where an element's atoms differ by 0.05 e or more.", "A Bader charge is not an oxidation state: in a salt it's usually smaller, and in an alloy it also counts how the atoms share the space.", "Our own script averages the atoms' charges, and gives any maximum of the density on a bond between two like atoms of a non-metal or metalloid to those atoms.", "Electrons between the atoms, as in an electride, count as an atom's unless the density has a maximum there."], "values": {"mean_charges_e": {"Ca": 1.4, "Rh": -0.7, "Pd": -0.78, "Ga": 0.22}, "charges_of_unlike_sites_e": {"Ga1": 0.55, "Ga2": -0.12}, "mean_basin_volumes_Å3": {"Ca": 15.1, "Rh": 16.6, "Pd": 20.4, "Ga": 16.9}}, "structure": {"cell": {"a": 4.221, "c": 27.218}, "sites": [["Ca", "3a", 0, 0, 0], ["Rh", "3b", 0, 0, 0.5], ["Pd", "6c", 0, 0, 0.233], ["Ga", "6c", 0, 0, 0.134], ["Ga", "6c", 0, 0, 0.4034]], "relaxed_in": "r²SCAN", "starting_structure": "a calculated one from the Alexandria database"}, "ground_state": {"method": "r²SCAN", "program": "our DFT code", "energy_above_hull_meV_per_atom": 89, "magnetic_order": "none"}, "run_times": {"this_property": ["Our DFT code, r²SCAN single point with Bader charges (8 atoms, 722 k-points): 21 s on 4 vCPUs (AMD EPYC)."]}}